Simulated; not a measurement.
{"formula": "HfTiP", "space_group": "Pnma", "property": "orbital make-up of the electronic states", "method": {"name": "r²SCAN, with Löwdin's projections of the states", "program": "our DFT code", "known_error": "In our tests on 61 crystals, our DFT code and VASP agreed within 0.05 eV on a centre and 1 point on a share nine times in ten, but another choice of orbitals often changes a share by 10 to 60% of itself, and typically moves a centre by 0.1 eV, or by 0.3 for an early metal's d and 0.7 for a metal's p."}, "notes": ["Our DFT code projects the states on free atoms' orbitals, made orthogonal by Löwdin's method, and our own script averages over energy, so counts and shares are approximate.", "A shell's centre is the mean energy of the middle 80% of its filled states, over all its element's atoms, and its marks are the means around their 10% and 90% points. Its count includes its share of the bonds, so a formally empty shell has one too.", "Energies are from the Fermi level, and states are counted down to −17 eV. A shell may have gaps between its marks, so its centre is a mean and needn't be a level. Weight in a distant band can pull a mark far out, and the centre too.", "Densities of states are of both spins, and are converged to about 5%, except beside narrow peaks and in dips. Those at the Fermi level are averaged over about 0.1 eV, so beside a steep edge they take in its tail.", "The rest of the states lies in shells that aren't named, such as most elements' outer s, or in no orbital, as between the atoms. Most metals' empty p shells aren't projected on, so their neighbours' counts and shares take in part of that weight.", "These states are calculated without spin–orbit coupling, which would split Hf 5d."], "caution": "The crystal's structure or ground state is in some doubt; see the notes after the results.", "values": {"filled_shells": {"Hf 5d": {"electrons_per_atom": 3.2, "centre_eV": -2.38, "lower_mark_eV": -7.4, "upper_mark_eV": -0.5}, "Ti 3d": {"electrons_per_atom": 3.1, "centre_eV": -1.48, "lower_mark_eV": -5.1, "upper_mark_eV": -0.2}, "P 3p": {"electrons_per_atom": 3.8, "centre_eV": -4.36, "lower_mark_eV": -6.0, "upper_mark_eV": -2.7}}, "states_at_the_fermi_level_per_eV_per_atom": 0.72, "mean_states_per_eV_per_atom_in_ranges_from_the_fermi_level": {"−1.5 to 0 eV": 0.97, "−0.3 to 0 eV": 0.93, "0 to 0.3 eV": 0.48, "0 to 1.5 eV": 0.44}, "shares_at_the_fermi_level_percent": {"Ti 3d": 62, "Hf 5d": 27, "P 3p": 3, "the rest": 8}, "states_at_the_fermi_level_per_eV_per_atom_of_its_element": {"Hf 5d": 0.58, "Ti 3d": 1.35, "P 3p": 0.069}}, "structure": {"cell": {"a": 6.705, "b": 3.54, "c": 8.123}, "sites": [["Hf", "4c", 0.0379, 0.25, 0.168], ["Ti", "4c", 0.1346, 0.25, 0.5589], ["P", "4c", 0.2605, 0.25, 0.8596]], "relaxed_in": "r²SCAN", "starting_structure": "a calculated one from the Open Quantum Materials Database"}, "ground_state": {"method": "r²SCAN", "program": "our DFT code", "energy_above_hull_meV_per_atom": 0, "magnetic_order": "ferromagnetic", "kind_of_order_is_decided_in_this_method": false}, "notes_on_the_results": {"notes": ["Within 1.5 eV of the Fermi level the density of states, per eV and atom and averaged over about 0.1 eV, is highest (1.56) at −1.40 eV. It stays above half of that from −1.58 to −1.02 eV, which reaches beyond those 1.5 eV. Within 1.5 eV of the Fermi level it is lowest (0.27) at +0.40 eV.", "The remaining notes are on the crystal's structure and ground state.", "The magnetic order is undecided, since the lowest states are too close to rank with confidence. DFT often gives a metal weak moments that the real one lacks, so this one's may not be real."]}, "run_times": {"this_property": ["Our DFT code, r²SCAN single point with density of states (12 atoms, 300 k-points, 1,520-point k-mesh for the density of states, spin-polarised): 94 s on 16 vCPUs (AMD EPYC)."]}}